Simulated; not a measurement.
{"formula": "Cr4GeTe8", "space_group": "F-43m", "property": "magnetic moments under pressure", "method": {"name": "r²SCAN+rVV10, from cells of slightly less and more volume with the shape and atoms relaxed, at 0 K", "program": "dft", "known_error": "In our tests of r²SCAN on three strongly magnetic metals, the net moment's fall with pressure was within 12% of the measured one in two of them, but three times too small in YFe₂, and in 29 crystals whose d ln m/d ln V was 1 or more, another meta-GGA found no magnetic order in half, and typically differed by a factor of two in the rest."}, "notes": ["The values leave out spin–orbit coupling.", "The remaining notes are on the crystal's structure and ground state.", "r²SCAN+rVV10 can give a metal moments that are too large, or that the real one lacks, and can choose the wrong order."], "structure": {"cell": {"a": 11.289}, "sites": [["Cr", "16e", 0.3823, 0.3823, 0.3823], ["Ge", "4a", 0, 0, 0], ["Te", "16e", 0.1371, 0.1371, 0.1371], ["Te", "16e", 0.6199, 0.6199, 0.6199]], "relaxed_in": "r²SCAN+rVV10", "starting_structure": "a calculated one, made by putting other elements into a structure from the Materials Project or the Crystallography Open Database and relaxing it with the learned potential PET-OMat"}, "values": {"log_moment_slope_with_log_volume": 0.61, "hydrostatic_bulk_modulus_GPa": 41.2}, "ground_state": {"method": "r²SCAN+rVV10", "program": "dft", "energy_above_hull_meV_per_atom": 39, "magnetic_order": "ferromagnetic"}, "notes_on_the_results": {"notes": ["With 2% less and more volume (steps of 0.02 in ln V), and the shape and atoms relaxed, in the same magnetic order, the pressure changes by +0.86 and −0.79 GPa, which is a bulk modulus of 41.2 GPa.", "The integral of the spin density's size, which is 1.23 μB per atom, changes by −1.22% when squeezed and by +1.21% when stretched, so d ln m/d ln V is 0.61. The net moment changes by −0.027 and +0.026 μB per formula unit.", "The remaining notes are on the crystal's structure and ground state.", "The crystal's relaxation began in space group Imm2 with 13 atoms in the primitive cell, and ended within 0.03 Å of the higher symmetry of space group F-43m.", "Spin–orbit coupling takes the ground state's density of states at the Fermi level from 0.27 to 0.20 per eV per atom."]}, "run_times": {"this_property": ["r²SCAN+rVV10 relaxation in a fixed cell, 6 runs (13 atoms, 300 k-points, spin-polarised): from 86 s (3 steps) to 1.8 min (5 steps) on 16 vCPUs (AMD EPYC), summing to 9.8 min."]}}